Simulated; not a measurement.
{"formula": "Rb3Au2I", "space_group": "I4/mmm", "property": "orbital make-up of the electronic states", "method": {"name": "r²SCAN, with Löwdin's projections of the states", "program": "our DFT code", "known_error": "In our tests on 61 crystals, our DFT code and VASP agreed within 0.05 eV on a centre and 1 point on a share nine times in ten, but another choice of orbitals often changes a share by 10 to 60% of itself, and typically moves a centre by 0.1 eV, or by 0.3 for an early metal's d and 0.7 for a metal's p."}, "notes": ["Our DFT code projects the states on free atoms' orbitals, made orthogonal by Löwdin's method, and our own script averages over energy, so counts and shares are approximate.", "A shell's centre is the mean energy of the middle 80% of its filled states, over all its element's atoms, and its marks are the means around their 10% and 90% points. Its count includes its share of the bonds, so a formally empty shell has one too.", "Energies are from the valence-band top, and states are counted down to −12 eV, or −17 for Rb 4p and I 5p. A shell may have gaps between its marks, so its centre is a mean and needn't be a level. Weight in a distant band can pull a mark far out, and the centre too.", "The shares of the highest filled and the lowest empty state are means over any states that are degenerate with them. Those within 0.3 eV can differ, since a flatter band nearby can outweigh that state.", "These states are calculated without spin–orbit coupling, which would split Au 5d, I 5p and Rb 4p.", "The remaining notes are on the crystal's structure and ground state.", "In an intermetallic compound, boride, carbide or silicide of a transition metal, the gap in r²SCAN can be too wide as well as too narrow."], "caution": "Some of these results are doubtful; see the notes after them.", "values": {"filled_shells": {"Rb 4p": {"electrons_per_atom": 6.0, "centre_eV": -9.98, "lower_mark_eV": -10.1, "upper_mark_eV": -9.9}, "Au 5d": {"electrons_per_atom": 10.0, "centre_eV": -0.99, "lower_mark_eV": -1.1, "upper_mark_eV": -0.9}, "I 5p": {"electrons_per_atom": 5.7, "centre_eV": -1.09, "lower_mark_eV": -1.4, "upper_mark_eV": -0.7}}, "shares_within_0.3_eV_of_the_valence_band_top_percent": {"I 5p": 4, "Au 5d": 2, "the rest": 93}, "shares_within_0.3_eV_of_the_conduction_band_bottom_percent": {"I 5p": 2, "the rest": 98}, "shares_of_the_highest_filled_state_percent": {"Au 5d": 3, "the rest": 97}, "shares_of_the_lowest_empty_state_percent": {"I 5p": 1, "the rest": 99}}, "structure": {"cell": {"a": 5.054, "c": 21.341}, "sites": [["Rb", "2a", 0, 0, 0], ["Rb", "4e", 0, 0, 0.3291], ["Au", "4e", 0, 0, 0.1666], ["I", "2b", 0, 0, 0.5]], "relaxed_in": "r²SCAN", "starting_structure": "a calculated one from the Alexandria database"}, "ground_state": {"method": "r²SCAN", "program": "our DFT code", "energy_above_hull_meV_per_atom": 64, "magnetic_order": "none"}, "notes_on_the_results": {"notes": ["The highest energy at which Rb 4p holds most of the states is −9.65 eV, and the next band begins 8.05 eV above that.", "The rest of the states lies in shells that aren't named, such as most elements' outer s, or in no orbital, as between the atoms. At the valence-band top and conduction-band bottom it is so large that the named shells are a poor description. Most metals' empty p shells aren't projected on, so their neighbours' counts and shares take in part of that weight."]}, "run_times": {"this_property": ["Our DFT code, r²SCAN single point with density of states (6 atoms, 5×5×5 k-mesh, 11×11×11 k-mesh for the density of states): 6 s on 16 vCPUs (AMD EPYC)."]}}